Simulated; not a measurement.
{"formula": "YbAs", "space_group": "Fm-3m", "property": "the elastic constants, and the bulk, shear and Young's moduli", "method": {"name": "small strains, starting from the crystal as relaxed in vdW-DF-cx", "program": "VASP 6.6.1", "run_in": "vdW-DF-cx", "as_run": ["VASP strained the relaxed crystal, in vdW-DF-cx."], "in_general": "The cell is strained slightly along each independent direction, its atoms are relaxed, and the elastic constants are read from the stresses, in the ground state's own method and magnetic order. The moduli are Hill's means for a dense polycrystal at 0 K. They say how a perfect crystal gives at first, and nothing of when it yields or breaks. Our DFT code, VASP or ABINIT gives the forces and stresses, and our own scripts fit the constants to them. Outside our DFT code they also relax the atoms, and they correct VASP's stress for its cutoff."}, "notes": ["VASP strained the relaxed crystal, in vdW-DF-cx."], "caution": "Some of these results are doubtful; see the notes after them.", "values": {"bulk_modulus_in_GPa": 66, "shear_modulus_in_GPa": 33, "Young's_modulus_in_GPa": 86}, "structure": {"cell": {"a": 5.716}, "sites": [["Yb", "4a", 0, 0, 0], ["As", "4b", 0.5, 0.5, 0.5]], "relaxed_in": "vdW-DF-cx", "starting_structure": "a measured one from the Crystallography Open Database"}, "notes_on_the_results": {"notes": ["Elastic constants in GPa (atoms relaxed under strains of about 2%): C₁₁ = 168, C₁₂ = 15.2, C₄₄ = 17.7.", "A polycrystal, by Hill's mean: bulk modulus 66.2 GPa, shear modulus 33.4 GPa, Young's modulus 85.8 GPa, Poisson's ratio 0.28. The crystal is so anisotropic that the mean is only a rough guide, since Reuss's and Voigt's bounds put the shear modulus between 25.6 and 41.2 GPa."]}, "run_times": {"this_calculation": ["The learned potential PET-OMat, finite-difference Hessian to precondition DFT's relaxation, 2 runs (2 atoms): 1 s each on 4 vCPUs (Intel Xeon).", "VASP, vdW-DF-cx relaxation in a fixed cell for the elastic constants, 2 runs (2 atoms, 20×20×20 k-mesh, 1 step): 3.0 to 3.3 min each on 16 vCPUs.", "Together these used 1.7 vCPU-hours."]}}